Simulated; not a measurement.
{"material": "amorphous Si₇₁B₂₃P₆ oxide", "family": "silicate glasses and oxynitrides", "design": {"base": "Si", "second": "P", "second_percent": 6, "third": "B", "third_percent": 23, "fourth": null, "fourth_percent": 0, "nitrogen": 0}, "nominal_atomic_percent": {"B": 7.89, "O": 65.69, "P": 2.06, "Si": 24.36}, "method": "One cell of this glass, which learned potentials quenched from the melt and DFT then relaxed. One cell's values scatter about the glass's. Springs kept the hot anions from pairing. So fast a quench leaves more disorder than a real glass has, and the composition may really crystallise or unmix. VASP then calculated the cells in r²SCAN+rVV10 at one k-point, without spin. A cell counts as relaxed if no force is over 0.15 eV/Å. A learned potential proposes how the ions follow a strain or a field, and directions in which it slides are pinned. That can leave one cell's modulus a fifth too high. The moduli are Voigt's averages, an upper bound. Neighbours are counted within 1.32 times the cation's usual distance to its three nearest anions, and their means are over the cations. The mean bond length averages each kind of bond's median. The formation energy is from the elements' crystals and molecules, whose runs had their own cutoff and k-meshes, with no correction. The electrons' responses are plain r²SCAN's. The spectrum is of independent electrons on a finer mesh, with the empty bands raised by HSE06's shift. Tauc's line is fitted where α is 30,000 to 200,000 per cm, and no gap is given where it ends well below the cells' lowest transitions. The index is at 633 nm, from ε∞ in a finite field, with that spectrum's dispersion.", "check_against_measurements": {"summary": "Against measurements on dense films and bulk glasses of oxides and oxynitrides, this method's mean error, and its root-mean-square error in a change, were: density 1% low and 5% (45 cases); Young's modulus 18% low and 21% (29 cases); index 1% high and 3% (34 cases); dielectric constant κ 3% low and 37% (76 cases); Tauc gap 13% low and 23% (31 cases, and 1 with no value). Over amorphous materials of all sorts, they were 1% high and 2% for 50 bond lengths, and 1% high and 13% for 53 coordination numbers. No formation energy or thermal conductivity was compared.", "properties": {"density": {"bar": "met", "least_change_taken_as_resolved": "12%"}, "Young's modulus": {"bar": "missed, with an error in a change of 21% (23% among films), against a bar of 11% and 64% for predicting no change", "least_change_taken_as_resolved": "26%"}, "refractive index": {"bar": "missed, with an error in a change of 4.1% among films, against a bar of 3.5% and 19% for predicting no change", "least_change_taken_as_resolved": "7%"}, "dielectric constant κ": {"bar": "missed, with an error in a change of 37% (45% among films), against a bar of 15% and 90% for predicting no change", "least_change_taken_as_resolved": "57%"}, "Tauc gap": {"bar": "missed, with an error in a change of 23%, against a bar of 9% and 39% for predicting no change", "least_change_taken_as_resolved": "26%"}, "mean bond length": {"bar": "missed, with an error in a change of 2.7% among films, against a bar of 2% and 22% for predicting no change", "least_change_taken_as_resolved": "4%"}, "mean coordination number": {"bar": "missed, with an error in a change of 13% (15% among films), against a bar of 10% and 69% for predicting no change", "least_change_taken_as_resolved": "17%"}}}, "atoms_in_the_cell": {"B": 8, "O": 67, "P": 2, "Si": 25}, "density_g_per_cm3": 2.009, "youngs_modulus_gpa": 46.505, "mean_coordination": 3.771, "mean_bond_length_angstrom": 1.568, "formation_energy_ev_per_atom": -2.837, "static_dielectric_constant": 3.555, "refractive_index": 1.434, "tauc_gap_ev": 8.165, "bulk_modulus_gpa": 26.759, "shear_modulus_gpa": 19.211, "electronic_dielectric_constant": 2.034, "hse06_gap_between_levels_at_gamma_ev": 4.894, "failures": [], "structure_from_the_learned_potential": {"cubic_cell_side_angstrom": 11.66, "positions_angstrom": {"B": [[1.853, 1.384, 11.139], [9.028, 2.844, 10.44], [8.759, 0.959, 0.33], [4.341, 2.985, 2.474], [3.967, 4.735, 6.142], [6.564, 1.91, 5.745], [4.494, 2.731, 4.883], [4.201, 0.281, 11.427]], "O": [[1.255, 9.907, 9.837], [1.389, 5.442, 9.172], [5.572, 2.424, 2.262], [6.037, 10.322, 5.258], [3.617, 3.52, 1.449], [5.687, 8.149, 3.716], [8.562, 5.22, 4.98], [8.253, 4.897, 2.363], [2.517, 7.765, 5.331], [1.389, 5.897, 3.852], [3.826, 3.04, 3.739], [2.712, 11.573, 8.469], [1.076, 3.904, 2.15], [5.446, 1.772, 4.959], [9.51, 9.086, 10.627], [2.08, 7.585, 10.566], [10.658, 4.936, 3.358], [9.732, 9.187, 1.678], [9.945, 3.174, 5.7], [9.299, 11.402, 0.402], [0.2, 1.537, 6.405], [7.717, 2.888, 10.037], [3.999, 5.284, 7.399], [10.48, 11.198, 5.987], [0.717, 3.503, 4.738], [9.732, 1.224, 7.796], [7.982, 9.441, 3.672], [3.869, 5.888, 9.937], [8.056, 7.835, 8.337], [7.262, 3.08, 5.714], [9.478, 1.95, 11.337], [5.265, 8.067, 1.089], [5.764, 5.821, 2.348], [7.403, 9.594, 0.532], [7.565, 1.274, 0.961], [2.882, 0.599, 11.599], [6.95, 0.867, 6.507], [9.261, 7.165, 3.371], [0.095, 11.356, 8.05], [7.26, 8.102, 5.836], [5.121, 10.951, 7.676], [7.618, 10.209, 7.363], [9.716, 8.744, 6.606], [9.839, 3.819, 9.903], [0.692, 6.527, 6.776], [10.558, 9.316, 4.154], [7.614, 6.951, 0.912], [2.082, 5.201, 0.087], [1.645, 2.64, 11.595], [0.255, 4.012, 7.297], [4.22, 3.407, 6.048], [3.74, 5.492, 5.045], [8.128, 5.854, 9.728], [4.744, 0.016, 10.2], [10.53, 5.894, 8.529], [6.567, 7.787, 10.392], [3.509, 7.057, 2.927], [6.705, 4.61, 0.146], [3.829, 9.396, 9.488], [0.559, 9.183, 6.194], [8.539, 4.485, 7.542], [0.975, 0.91, 10.21], [5.021, 0.23, 0.873], [5.513, 2.37, 11.316], [5.566, 4.068, 9.341], [6.027, 6.45, 8.44], [2.203, 8.204, 7.973]], "P": [[7.207, 6.999, 9.262], [10.843, 0.558, 7.13]], "Si": [[9.191, 5.57, 3.521], [8.574, 3.963, 6.003], [6.389, 11.027, 6.688], [2.31, 6.0, 10.375], [5.987, 1.529, 0.972], [2.114, 3.816, 0.93], [9.386, 8.768, 3.169], [4.126, 10.904, 8.93], [9.284, 4.952, 8.892], [2.331, 8.755, 9.489], [0.55, 4.561, 3.516], [0.332, 5.483, 7.958], [1.254, 11.375, 9.171], [1.489, 7.927, 6.566], [8.174, 8.753, 7.0], [11.516, 3.09, 6.034], [10.754, 9.607, 5.715], [5.048, 7.281, 2.514], [6.72, 9.01, 4.579], [6.718, 8.18, 0.356], [9.07, 9.781, 0.285], [6.374, 3.526, 10.635], [4.815, 5.36, 8.771], [2.786, 6.559, 4.289], [7.086, 5.507, 1.438]]}}, "structure_relaxed_by_dft": {"cubic_cell_side_angstrom": 11.67, "positions_angstrom": {"B": [[1.841, 1.416, 11.148], [9.039, 2.836, 10.411], [8.747, 0.876, 0.224], [4.378, 2.973, 2.452], [3.996, 4.754, 6.152], [6.602, 1.925, 5.774], [4.547, 2.761, 4.868], [4.201, 0.297, 11.43]], "O": [[1.231, 9.933, 9.84], [1.451, 5.432, 9.186], [5.611, 2.405, 2.241], [6.018, 10.308, 5.268], [3.638, 3.481, 1.424], [5.719, 8.124, 3.693], [8.567, 5.249, 4.986], [8.246, 4.896, 2.379], [2.537, 7.793, 5.358], [1.366, 5.939, 3.899], [3.872, 3.061, 3.723], [2.706, 11.585, 8.476], [1.115, 3.966, 2.162], [5.517, 1.819, 4.936], [9.235, 8.787, 10.702], [2.058, 7.604, 10.584], [10.664, 4.967, 3.358], [9.692, 9.265, 1.683], [9.971, 3.235, 5.737], [9.254, 11.314, 0.154], [0.182, 1.547, 6.391], [7.727, 2.927, 10.007], [4.05, 5.307, 7.406], [10.501, 11.2, 5.984], [0.716, 3.526, 4.735], [9.718, 1.223, 7.757], [7.996, 9.46, 3.722], [3.911, 5.983, 9.928], [8.069, 7.844, 8.346], [7.308, 3.09, 5.803], [9.46, 1.902, 11.28], [5.221, 8.013, 1.069], [5.736, 5.784, 2.356], [7.31, 9.603, 0.63], [7.592, 1.185, 0.936], [2.894, 0.656, 11.589], [6.938, 0.855, 6.528], [9.244, 7.186, 3.349], [0.089, 11.401, 8.048], [7.242, 8.09, 5.85], [5.108, 10.95, 7.681], [7.606, 10.205, 7.369], [9.704, 8.754, 6.59], [9.864, 3.816, 9.901], [0.729, 6.529, 6.801], [10.575, 9.312, 4.148], [7.578, 6.939, 0.936], [2.165, 5.21, 0.082], [1.608, 2.662, 11.626], [0.302, 4.014, 7.315], [4.267, 3.427, 6.043], [3.727, 5.505, 5.059], [8.188, 5.896, 9.785], [4.747, 0.032, 10.2], [10.597, 5.911, 8.577], [6.544, 7.782, 10.406], [3.499, 7.065, 2.948], [6.707, 4.587, 0.155], [3.814, 9.424, 9.53], [0.546, 9.178, 6.215], [8.574, 4.578, 7.566], [0.97, 0.93, 10.212], [5.015, 0.214, 0.871], [5.556, 2.326, 11.313], [5.529, 4.068, 9.381], [6.105, 6.425, 8.47], [2.211, 8.239, 7.994]], "P": [[7.257, 7.022, 9.305], [10.845, 0.566, 7.113]], "Si": [[9.189, 5.591, 3.519], [8.596, 4.016, 6.042], [6.378, 11.024, 6.694], [2.355, 6.029, 10.387], [6.019, 1.483, 0.965], [2.137, 3.83, 0.93], [9.381, 8.795, 3.164], [4.124, 10.919, 8.94], [9.327, 4.996, 8.931], [2.319, 8.78, 9.515], [0.548, 4.599, 3.524], [0.377, 5.483, 7.987], [1.243, 11.403, 9.172], [1.502, 7.942, 6.59], [8.165, 8.748, 7.007], [11.542, 3.116, 6.044], [10.76, 9.605, 5.711], [5.035, 7.258, 2.509], [6.714, 8.999, 4.586], [6.692, 8.168, 0.36], [8.967, 9.697, 0.253], [6.379, 3.515, 10.641], [4.852, 5.392, 8.784], [2.78, 6.58, 4.314], [7.068, 5.488, 1.449]]}}, "run_times": ["melt and quench on the learned potential PET-MAD-S 1.6 (with VASP's single points, to correct its pressure), 6 runs (99 to 102 atoms): 4,566 to 5,981 s each on 4 vCPUs (AMD EPYC).", "r²SCAN+rVV10 relaxation in VASP, 6 runs (99 to 102 atoms): 190 to 854 s each on 16 vCPUs (AMD EPYC, Intel Xeon).", "r²SCAN response to a field in VASP, 4 runs (99 to 102 atoms): 1,944 to 5,755 s each on 16 vCPUs (AMD EPYC).", "r²SCAN response to a field in VASP (again, by damped steps, as the Born charges had missed their sum rule), 3 runs (99 to 102 atoms): 1,089 to 2,491 s each on 16 vCPUs (AMD EPYC, Intel Xeon).", "r²SCAN+rVV10 force constants in VASP, 4 runs (99 to 102 atoms): 378 to 977 s each on 16 vCPUs (AMD EPYC, Intel Xeon).", "r²SCAN+rVV10 elastic constants in VASP, 6 runs (99 to 102 atoms): 759 to 1,349 s each on 16 vCPUs (AMD EPYC, Intel Xeon).", "HSE06 levels in VASP, 4 runs (99 to 102 atoms): 158 to 221 s each on 16 vCPUs (AMD EPYC, Intel Xeon).", "r²SCAN optical spectrum in VASP, 4 runs (99 to 102 atoms): 551 to 1,055 s each on 16 vCPUs (AMD EPYC, Intel Xeon)."]}